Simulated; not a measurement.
{"formula": "KAs4O6Cl", "space_group": "P6/mmm", "property": "lattice thermal conductivity", "of": {"temperature_K": 300}, "method": {"name": "the phonons' Boltzmann equation with three-phonon, four-phonon and isotope scattering, and wave-like tunnelling between branches, on forces from r²SCAN+rVV10", "program": "The DFT code, phono3py 4.13 and FourPhonon 1.3, with our own scripts for the force constants", "known_error": "In our tests near 300 K, some in PBEsol, crystals that were too anharmonic for this method or had imaginary modes came out at 0.3 to 4 times the measured value."}, "notes": ["Wavevectors q are in the reciprocal axes of the conventional cell.", "The remaining notes are on the crystal's structure and ground state.", "The gap in r²SCAN+rVV10 is typically 20 to 30% too narrow, by our tests."], "caution": "Some of these results are doubtful; see the notes after them.", "values": {"conductivity_W_per_m_K": null}, "structure": {"cell": {"a": 5.237, "c": 8.738}, "sites": [["K", "1a", 0, 0, 0], ["As", "4h", "1/3", "2/3", 0.2933], ["O", "6i", 0.5, 0, 0.1814], ["Cl", "1b", 0, 0, 0.5]], "relaxed_in": "r²SCAN+rVV10", "starting_structure": "a measured one from the Crystallography Open Database"}, "ground_state": {"method": "r²SCAN+rVV10", "program": "dft", "energy_above_hull_meV_per_atom": 0, "magnetic_order": "none"}, "notes_on_the_results": {"notes": ["The conductivity isn't settled, since at 300 K the calculated widths of its phonons are on average 11.0% of their frequencies, and we trust this perturbation theory only up to 8%. Without four-phonon scattering, whose calculated rates are unsure once they are so high, the mean width would be 6.4%. The fitted force constants give no imaginary phonon.", "Much of the heat would pass by tunnelling between modes, which this method overestimates in a crystal of weakly bound layers, chains or molecules. The solution itself came to 2.29 W/(m K), as a mean over directions. That and the figures below may be far off, and count as no values. In our tests, crystals that were too anharmonic mostly came out at 0.4 to 0.9 times their measured conductivities, but CuI at 4 times. The force constants were fitted to the forces in 62 randomly displaced supercells, with Born charges found by perturbation theory with r²SCAN.", "By direction, the solution came to 3.18 W/(m K) in the plane of a and b, and 0.52 along c. The lowest isn't settled, since much of it is tunnelling between modes, which this method overestimates across weakly bound layers or chains.", "The heat capacity is 1.90 MJ/(m³ K). In displacements as large as classical thermal motion's, the cubic forces are 15% of the harmonic ones. The strongest bonds set that figure, which says little of a loosely held atom. Over all the modes, most of which carry little heat, the phonons' widths are on average 11.0% of their frequencies, and would be 6.4% without four-phonon scattering. Four-phonon collisions make 23% of the scattering of those that carry the heat.", "Half of the heat is carried by phonons below 122 cm⁻¹, and nine tenths below 256, in a spectrum that reaches 815 and whose widest gap runs from 332 to 537. Half is carried by free paths of over 2.6 nm, in modes that hold 8.5% of the heat capacity. Half is carried by phonons that are faster than 3.9 km/s, and half by those that live longer than 0.63 ps. These medians follow whichever modes still carry the heat, so more scattering can raise them.", "By frequency, in steps of 100 cm⁻¹ from zero, the shares of the heat are 43, 31, 19, 1, 0 and 1%, with 4% above 600. By branch, counted from the lowest at each wavevector, the first 6 carry 4, 10, 8, 10, 2 and 2%, and the other 30 together 64%.", "These are the 8 modes with the largest shares of the heat on this mesh of 847 wavevectors, each with its number of equivalent wavevectors, its frequency, speed and lifetime, and their joint share: branch 4 at q = (1/11, 0, 0), ×6, 43 cm⁻¹, 6.0 km/s, 7.0 ps, 3.8%; branch 4 at q = (1/11, 0, 1/7), ×12, 43 cm⁻¹, 5.5 km/s, 2.6 ps, 1.9%; branch 4 at q = (4/11, 1/11, 1/7), ×24, 55 cm⁻¹, 5.9 km/s, 1.0 ps, 1.2%; branch 1 at q = (1/11, 0, 1/7), ×12, 21 cm⁻¹, 2.8 km/s, 6.0 ps, 1.2%; branch 1 at q = (1/11, 0, 0), ×6, 11 cm⁻¹, 1.7 km/s, 24 ps, 1.1%; branch 2 at q = (3/11, 1/11, 3/7), ×24, 53 cm⁻¹, 6.0 km/s, 0.79 ps, 1.0%; branch 3 at q = (0, 0, 1/7), ×2, 20 cm⁻¹, 3.5 km/s, 19 ps, 1.0%; branch 2 at q = (2/11, 1/11, 3/7), ×24, 53 cm⁻¹, 5.4 km/s, 0.93 ps, 0.9%. The modes nearest Γ also stand for the longer waves that the mesh misses, so their shares, and those of the lowest frequencies, depend on the mesh. The four-phonon rates are sampled at random, so the lifetime and share of a mode that is scattered mostly that way can be far off.", "It would be 34% higher without four-phonon scattering, the same with one isotope of each element, and 3% lower by relaxation times, which treat every collision as resisting the flow. Tunnelling between modes gives 21% of it, or 0.47 W/(m K), which is left out of the shares of the heat above. Our own correction for the longest sound waves, which phono3py's mesh samples poorly, gives 3% of the conductivity. In grains of 100 nm, whose walls scatter every phonon, it is 2.19 W/(m K), or 96% as much. Of the heat in those grains, tunnelling aside, half is carried below 135 cm⁻¹ and nine tenths below 262, and the lowest three branches carry 20%. Tunnelling isn't calculated again for the mean values without four-phonon scattering, with one isotope of each element and in grains, but is held at 0.47 W/(m K).", "By the fitted force constants, the lowest optical mode at Γ is 26 cm⁻¹, moving the atoms mostly perpendicular to c, with 77% of its kinetic energy on As and 23% on O; and the lowest mode of the waves that double the cell, at A, is 17 cm⁻¹, moving the atoms mostly perpendicular to c, with 69% of its kinetic energy on As and 21% on O. Under 40 cm⁻¹ the fit can be off by tens of cm⁻¹, and can hide a weak instability.", "At 300 K its phonons are strongly damped. Heat then also shifts their frequencies, which is left out, and can change the value by a third or more.", "In its harmonic spectrum, by frozen waves, a mode at Γ or on the zone's boundary is too soft, beside the calculation's noise, to be sure of its frequency or that it's real."]}, "run_times": {"this_property": ["Drawing of randomly displaced supercells: 1 s on 4 vCPUs (Intel Xeon).", "r²SCAN+rVV10 single point, 52 runs: from 7 s (48 atoms, 6 k-points) to 18 s (60 atoms, 2×2×2 k-mesh) on 16 vCPUs (AMD EPYC), summing to 11 min.", "r²SCAN+rVV10 single point, 14 runs (36 atoms): from 17 s to 21 s (both of those: 2×2×2 k-mesh) on 4 vCPUs (AMD EPYC), summing to 4.2 min.", "r²SCAN DFPT permittivity and Born charges with their ground state (12 atoms, 75 k-points, further k-points of its own for the field's response): 8 s on 16 vCPUs (AMD EPYC).", "phono3py and FourPhonon, phonon Boltzmann transport with three-phonon scattering and randomly sampled four-phonon processes, after a fit of force constants to given forces (12 atoms, 847 three-phonon q-points): 4.0 min on 16 vCPUs (Intel Xeon).", "Together these used 4.2 vCPU-hours."]}}